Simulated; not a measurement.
{"material": "amorphous SiO₂/largely crystalline HfO₂ with an oxide layer of 75% Ta and 25% Ce", "family": "dipole layers between amorphous silica and largely crystalline hafnia", "design": {"dopant": "Ce", "codopant": "Ta", "share": 75}, "added_cations_1e14_per_cm2": {"Ce": 1.81, "Ta": 5.44}, "method": "Learned potentials made this structure. NEP89 quenched the two films, and PET-MAD relaxed them, and then, with every mass set to 25 u, melted the middle of the stack at 5000 K, held it at 3200 K for 4.5 ps, cooled it to 1400 K in 9 ps and then to 100 K, and relaxed it. r²SCAN at 500 eV (PAW, Γ point, dipole correction) then relaxed it for up to 12 steps, towards 0.12 eV/Å. Atoms tagged 0 stayed where the potentials put them, and those tagged 2 moved as one body. The undoped stacks' and crystalline oxides' values were calculated beforehand in the DFT code, with the same PAW files. A threshold shift is the vacuum step of a blank, which is the same stack with a layer of HfO₂, less this stack's.", "check_against_measurements": "This method missed its check: for six elements, differences between mean shifts were 0.32 V off, where 0.25 was allowed and predicting no change gives 0.44. That supports a large change's direction, and not its size. The other quantities are unchecked. No measured shift was compared for Ce.", "limits": "There is no silicon channel, gate metal or fixed charge, and the layer was put at the interface by hand. The potentials have no explicit long-range electrostatics. PET-MAD's energies favour large dipoles more than r²SCAN's do, so it probably exaggerates differences between layers. The slab's free faces can set its gap. The melt's height is fixed by an assumed volume for each oxide, which the added thickness mostly repeats.", "note": "This is one small glass. Its step scatters from glass to glass by 0.6 to 1.2 V, depending on the layer, so only the mean of many is a prediction. A state's shares are as the DFT code divides it among the atoms, and another division would give other shares.", "zero_of_the_shifts": "The blank only adds HfO₂ to HfO₂, which should shift nothing, yet its vacuum step lies 0.26 ± 0.05 V from that of the stack with no layer, for an unknown cause. So the zero of these shifts is unsure by about that much, and those from the blank were mostly more negative than the measured ones.", "threshold_shift_of_all_cells_V": {"mean": -0.377, "standard_error": 0.063, "cells": 125, "mean_from_the_stack_with_no_layer": -0.113}, "r2SCAN": {"vacuum_step_hafnia_less_silica_eV": -0.688, "slab_gap_eV": 1.185, "highest_filled_state_shares": {"O": 0.95, "Si": 0.0, "Hf": 0.04, "Ta": 0.0, "Ce": 0.0}, "lowest_empty_state_shares": {"O": 0.04, "Si": 0.0, "Hf": 0.0, "Ta": 0.0, "Ce": 0.96}, "threshold_shift_V": -1.217, "largest_force_left_eV_per_angstrom": 0.101, "dopants": {"Ce": {"effective_coordination_number": 4.99, "oxygen_bond_angstrom": 2.226, "share_of_its_oxygens_on_Si": 0.0, "share_of_its_oxygens_on_Hf": 0.55}, "Ta": {"effective_coordination_number": 5.07, "oxygen_bond_angstrom": 1.936, "share_of_its_oxygens_on_Si": 0.48, "share_of_its_oxygens_on_Hf": 0.26}}, "Si_O_Si_bridges": 42, "oxygens_on_one_Si": 12, "O_O_bonds": 0}, "structure_from_the_learned_potentials": {"cell_angstrom": [10.5, 10.5, 30.0], "elements": "O O O O O Si O Si O O O O Si O Si O Si O Si O O O O Si O Si Si Si O Si O O O Si O Si Si O Si Si O O Si O O Si O Si O O O O O O O Si Si O O O O Si O O O O O O Si O O Si O Hf O O O O Hf Hf O O Hf O O Hf O O Hf O Hf O O O O O Hf O Hf O O O O O O O Hf O O O Hf Hf Hf O O Hf O Hf Hf O O O Hf Hf Hf O O O O O O Hf Hf Hf O O Hf O O O O O O Hf O Ta O Ce Ta Ta O O O O O O O O O O O O O O Ta O Ta Ce O O Ta", "tags": "000101110101011001100000000101101110000000101101110011000101111110111101122221211211221121212222121122221221211221121212221111222112111211111212111111111111111111111111111", "positions_angstrom": [[1.98, 3.914, 8.101], [7.871, 2.614, 8.219], [5.545, 5.747, 6.723], [5.613, 8.339, 10.643], [4.013, 0.08, 6.143], [1.65, 0.191, 12.815], [3.116, 5.803, 9.783], [9.524, 4.936, 11.19], [9.98, 6.447, 5.342], [8.366, 2.176, 14.002], [4.756, 4.007, 8.491], [8.414, 4.102, 10.324], [0.583, 4.335, 8.831], [7.341, 9.89, 9.523], [4.269, 8.646, 11.473], [0.914, 9.46, 9.081], [7.845, 2.907, 6.604], [8.655, 4.706, 14.927], [2.155, 10.377, 9.766], [8.814, 4.104, 6.083], [8.344, 1.584, 5.769], [6.611, 7.559, 8.4], [1.002, 4.284, 5.688], [5.262, 9.753, 6.759], [1.362, 9.98, 6.567], [8.335, 0.04, 6.291], [10.143, 5.045, 6.182], [8.428, 3.8, 13.61], [5.351, 8.254, 6.136], [3.09, 3.933, 12.309], [9.135, 6.462, 11.48], [2.798, 0.661, 8.395], [9.658, 4.09, 12.574], [8.105, 0.014, 10.785], [2.972, 0.336, 13.724], [9.176, 7.733, 5.98], [5.084, 4.227, 6.921], [10.095, 8.07, 7.277], [2.203, 3.553, 6.513], [0.196, 9.522, 7.632], [6.27, 3.27, 6.353], [4.989, 9.603, 8.346], [1.576, 2.413, 14.442], [9.394, 0.018, 7.546], [9.133, 9.4, 11.372], [4.235, 4.586, 9.902], [2.123, 1.965, 6.208], [2.375, 6.412, 11.132], [4.73, 9.118, 12.927], [8.804, 1.398, 10.394], [6.756, 10.362, 6.63], [8.835, 9.25, 5.362], [3.513, 7.29, 11.836], [7.032, 9.069, 14.033], [10.26, 2.956, 9.004], [2.582, 0.539, 6.796], [6.294, 7.138, 6.853], [3.329, 9.492, 10.457], [7.734, 7.048, 6.172], [3.475, 3.438, 10.798], [5.478, 5.077, 10.856], [5.74, 5.001, 12.475], [4.462, 4.21, 13.113], [1.07, 7.343, 11.019], [1.639, 0.636, 11.178], [10.331, 5.324, 7.784], [2.169, 5.251, 12.234], [0.44, 4.937, 10.325], [8.776, 2.74, 9.518], [2.162, 2.891, 13.051], [3.7, 4.014, 6.105], [6.133, 8.853, 9.235], [7.178, 2.231, 19.102], [1.797, 7.291, 23.131], [5.295, 0.608, 24.658], [0.047, 0.922, 22.832], [5.294, 3.415, 24.596], [1.887, 7.888, 20.953], [8.798, 2.041, 23.126], [3.488, 8.179, 16.954], [1.815, 4.733, 19.959], [1.795, 0.608, 24.654], [1.531, 6.028, 18.273], [0.089, 2.112, 19.029], [5.298, 8.668, 24.605], [5.298, 7.292, 23.135], [6.926, 5.024, 18.894], [1.717, 2.38, 21.083], [3.548, 9.957, 24.23], [2.837, 10.394, 19.766], [0.048, 9.959, 24.228], [5.569, 1.129, 14.336], [3.546, 0.923, 22.838], [8.797, 5.856, 24.656], [5.292, 5.855, 24.658], [7.051, 8.7, 22.653], [3.376, 3.432, 20.468], [0.046, 6.175, 22.836], [8.885, 0.913, 19.475], [2.914, 10.331, 17.01], [1.795, 5.855, 24.652], [3.546, 6.175, 22.836], [1.793, 3.416, 24.591], [7.046, 6.176, 22.843], [1.659, 7.815, 17.365], [3.54, 3.445, 22.641], [0.044, 4.704, 24.221], [3.248, 2.286, 18.824], [0.046, 8.696, 22.65], [10.067, 4.616, 18.523], [0.058, 3.561, 20.425], [3.543, 4.705, 24.222], [5.295, 2.041, 23.129], [8.862, 2.226, 21.01], [5.316, 7.424, 20.958], [7.048, 9.958, 24.234], [4.964, 4.775, 20.383], [1.795, 2.04, 23.122], [7.09, 8.909, 20.467], [1.8, 8.666, 24.6], [8.795, 3.417, 24.595], [0.042, 3.446, 22.638], [1.69, 0.855, 18.455], [5.353, 6.359, 19.179], [10.5, 8.626, 20.519], [8.743, 7.471, 20.968], [7.045, 3.449, 22.643], [7.047, 0.926, 22.845], [8.798, 8.668, 24.608], [0.163, 10.102, 19.184], [5.223, 2.316, 20.914], [7.045, 4.706, 24.227], [6.916, 3.66, 20.455], [3.701, 8.866, 20.561], [8.983, 2.72, 16.81], [8.801, 0.609, 24.656], [8.669, 6.144, 19.25], [8.764, 4.722, 20.699], [4.507, 8.416, 18.692], [5.405, 10.047, 20.73], [9.611, 7.641, 13.887], [3.555, 8.699, 22.648], [7.122, 7.512, 18.965], [8.798, 7.294, 23.136], [8.476, 0.038, 15.399], [10.153, 8.019, 12.134], [3.827, 7.073, 15.228], [8.401, 7.97, 15.617], [7.156, 0.442, 13.88], [5.252, 7.839, 14.337], [6.51, 7.317, 15.77], [8.957, 6.252, 17.013], [5.868, 6.454, 13.154], [1.042, 5.19, 16.513], [0.414, 0.728, 16.732], [7.29, 10.221, 18.842], [0.979, 9.236, 12.844], [0.01, 7.084, 19.224], [7.123, 0.447, 12.002], [7.047, 4.134, 12.85], [3.611, 6.161, 18.091], [0.302, 3.169, 15.125], [4.698, 9.37, 15.592], [0.63, 1.123, 13.873], [9.714, 1.489, 15.631], [2.696, 2.192, 15.56], [3.969, 0.682, 15.558], [5.318, 0.949, 18.95], [5.129, 1.387, 16.845], [8.805, 9.983, 20.877], [9.796, 4.564, 16.55]]}, "structure_after_r2SCAN": {"cell_angstrom": [10.5, 10.5, 30.0], "elements": "O O O O O Si O Si O O O O Si O Si O Si O Si O O O O Si O Si Si Si O Si O O O Si O Si Si O Si Si O O Si O O Si O Si O O O O O O O Si Si O O O O Si O O O O O O Si O O Si O Hf O O O O Hf Hf O O Hf O O Hf O O Hf O Hf O O O O O Hf O Hf O O O O O O O Hf O O O Hf Hf Hf O O Hf O Hf Hf O O O Hf Hf Hf O O O O O O Hf Hf Hf O O Hf O O O O O O Hf O Ta O Ce Ta Ta O O O O O O O O O O O O O O Ta O Ta Ce O O Ta", "tags": "000101110101011001100000000101101110000000101101110011000101111110111101122221211211221121212222121122221221211221121212221111222112111211111212111111111111111111111111111", "positions_angstrom": [[1.98, 3.914, 8.101], [7.871, 2.614, 8.219], [5.545, 5.747, 6.723], [5.616, 8.374, 10.636], [4.013, 0.08, 6.143], [1.575, 0.21, 12.761], [3.052, 5.83, 9.742], [9.502, 4.954, 11.156], [9.98, 6.447, 5.342], [8.264, 2.143, 13.874], [4.756, 4.007, 8.491], [8.399, 4.16, 10.252], [0.583, 4.335, 8.831], [7.362, 9.895, 9.466], [4.245, 8.671, 11.422], [0.914, 9.46, 9.081], [7.845, 2.907, 6.604], [8.496, 4.679, 14.812], [2.134, 10.392, 9.749], [8.814, 4.104, 6.083], [8.344, 1.584, 5.769], [6.611, 7.559, 8.4], [1.002, 4.284, 5.688], [5.262, 9.753, 6.759], [1.362, 9.98, 6.567], [8.335, 0.04, 6.291], [10.143, 5.045, 6.182], [8.332, 3.767, 13.495], [5.351, 8.254, 6.136], [3.028, 3.967, 12.278], [9.109, 6.47, 11.494], [2.798, 0.661, 8.395], [9.603, 4.055, 12.509], [8.065, 0.04, 10.751], [2.895, 0.38, 13.653], [9.176, 7.733, 5.98], [5.084, 4.227, 6.921], [10.095, 8.07, 7.277], [2.203, 3.553, 6.513], [0.196, 9.522, 7.632], [6.27, 3.27, 6.353], [4.989, 9.603, 8.346], [1.465, 2.44, 14.373], [9.394, 0.018, 7.546], [9.089, 9.446, 11.376], [4.171, 4.611, 9.869], [2.123, 1.965, 6.208], [2.326, 6.447, 11.101], [4.664, 9.174, 12.873], [8.768, 1.437, 10.411], [6.756, 10.362, 6.63], [8.835, 9.25, 5.362], [3.5, 7.307, 11.776], [6.927, 9.048, 13.992], [10.26, 2.956, 9.004], [2.582, 0.539, 6.796], [6.294, 7.138, 6.853], [3.308, 9.516, 10.423], [7.734, 7.048, 6.172], [3.399, 3.475, 10.763], [5.405, 5.121, 10.811], [5.678, 5.011, 12.42], [4.41, 4.22, 13.071], [1.023, 7.377, 11.019], [1.585, 0.651, 11.135], [10.331, 5.324, 7.784], [2.134, 5.302, 12.223], [0.429, 4.956, 10.314], [8.77, 2.766, 9.513], [2.078, 2.935, 13.004], [3.7, 4.014, 6.105], [6.143, 8.861, 9.224], [7.03, 2.281, 18.956], [1.639, 7.341, 22.948], [5.137, 0.658, 24.476], [-0.111, 0.972, 22.65], [5.136, 3.465, 24.414], [1.726, 7.908, 20.76], [8.64, 2.091, 22.944], [3.32, 8.216, 16.803], [1.654, 4.773, 19.775], [1.637, 0.658, 24.471], [1.369, 6.081, 18.1], [-0.054, 2.161, 18.85], [5.14, 8.718, 24.422], [5.14, 7.342, 22.953], [6.776, 5.069, 18.712], [1.56, 2.419, 20.893], [3.39, 10.007, 24.048], [2.677, 10.425, 19.626], [-0.11, 10.009, 24.046], [5.454, 1.149, 14.219], [3.388, 0.973, 22.656], [8.639, 5.906, 24.474], [5.134, 5.905, 24.476], [6.893, 8.75, 22.471], [3.214, 3.489, 20.299], [-0.112, 6.225, 22.654], [8.733, 0.956, 19.308], [2.803, 10.365, 16.901], [1.637, 5.905, 24.469], [3.388, 6.225, 22.654], [1.635, 3.465, 24.409], [6.888, 6.226, 22.661], [1.49, 7.865, 17.192], [3.382, 3.495, 22.459], [-0.114, 4.754, 24.038], [3.116, 2.322, 18.667], [-0.112, 8.745, 22.468], [9.902, 4.655, 18.358], [-0.098, 3.599, 20.26], [3.385, 4.755, 24.04], [5.137, 2.091, 22.947], [8.733, 2.269, 20.829], [5.172, 7.458, 20.767], [6.89, 10.008, 24.052], [4.8, 4.825, 20.174], [1.637, 2.09, 22.94], [6.936, 8.953, 20.291], [1.642, 8.716, 24.417], [8.637, 3.467, 24.412], [-0.116, 3.496, 22.455], [1.549, 0.908, 18.334], [5.203, 6.403, 18.975], [10.341, 8.663, 20.345], [8.583, 7.517, 20.786], [6.887, 3.499, 22.461], [6.889, 0.976, 22.662], [8.64, 8.717, 24.426], [0.011, 10.15, 19.032], [5.064, 2.372, 20.734], [6.887, 4.756, 24.045], [6.751, 3.717, 20.281], [3.54, 8.891, 20.394], [8.868, 2.706, 16.69], [8.643, 0.659, 24.473], [8.505, 6.186, 19.092], [8.599, 4.77, 20.532], [4.346, 8.447, 18.528], [5.245, 10.081, 20.56], [9.52, 7.704, 13.888], [3.397, 8.749, 22.466], [6.979, 7.566, 18.768], [8.64, 7.344, 22.954], [8.336, 0.05, 15.31], [10.09, 8.048, 12.137], [3.642, 7.123, 15.053], [8.216, 8.009, 15.593], [7.027, 0.44, 13.783], [5.124, 7.845, 14.247], [6.327, 7.313, 15.737], [8.797, 6.277, 16.838], [5.828, 6.458, 13.11], [0.887, 5.235, 16.347], [0.297, 0.687, 16.595], [7.137, 10.266, 18.675], [0.942, 9.242, 12.833], [-0.165, 7.138, 19.027], [6.998, 0.426, 11.907], [6.977, 4.108, 12.705], [3.445, 6.21, 17.898], [0.172, 3.181, 15.034], [4.605, 9.396, 15.509], [0.533, 1.152, 13.774], [9.6, 1.474, 15.516], [2.564, 2.21, 15.51], [3.864, 0.712, 15.472], [5.162, 0.999, 18.82], [5.023, 1.468, 16.714], [8.646, 10.028, 20.707], [9.659, 4.559, 16.406]]}, "run_times": ["melt and quench of 2 cells with the learned potential PET-MAD, 64 runs (171 atoms): 2,213 to 5,624 s each on 4 vCPUs (AMD EPYC, Intel Xeon).", "r²SCAN relaxation, 128 runs (171 atoms): 453 to 12,162 s each on 16 vCPUs (AMD EPYC, Intel Xeon).", "HSE06 single point, 4 runs (171 atoms): 829 to 1,451 s each on 16 vCPUs (Intel Xeon)."]}